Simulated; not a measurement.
{"material": "amorphous SiO₂/largely crystalline HfO₂ with an oxide layer of 75% Mg and 25% Sc", "family": "dipole layers between amorphous silica and largely crystalline hafnia", "design": {"dopant": "Mg", "codopant": "Sc", "share": 25}, "added_cations_1e14_per_cm2": {"Mg": 5.44, "Sc": 1.81}, "method": "Learned potentials made this structure. NEP89 quenched the two films, and PET-MAD relaxed them, and then, with every mass set to 25 u, melted the middle of the stack at 5000 K, held it at 3200 K for 4.5 ps, cooled it to 1400 K in 9 ps and then to 100 K, and relaxed it. r²SCAN at 500 eV (PAW, Γ point, dipole correction) then relaxed it for up to 12 steps, towards 0.12 eV/Å. Atoms tagged 0 stayed where the potentials put them, and those tagged 2 moved as one body. The undoped stacks' and crystalline oxides' values were calculated beforehand in the DFT code, with the same PAW files. A threshold shift is the vacuum step of a blank, which is the same stack with a layer of HfO₂, less this stack's.", "check_against_measurements": "This method missed its check: for six elements, differences between mean shifts were 0.32 V off, where 0.25 was allowed and predicting no change gives 0.44. That supports a large change's direction, and not its size. The other quantities are unchecked. Measured with Sc alone, in other stacks: −0.05 V for a whole film of its oxide, with fixed charge taken out (Adachi et al., ECS Transactions 11(4), 157, 2007).", "limits": "There is no silicon channel, gate metal or fixed charge, and the layer was put at the interface by hand. The potentials have no explicit long-range electrostatics. PET-MAD's energies favour large dipoles more than r²SCAN's do, so it probably exaggerates differences between layers. The slab's free faces can set its gap. The melt's height is fixed by an assumed volume for each oxide, which the added thickness mostly repeats.", "note": "This is one small glass. Its step scatters from glass to glass by 0.6 to 1.2 V, depending on the layer, so only the mean of many is a prediction. A state's shares are as the DFT code divides it among the atoms, and another division would give other shares.", "zero_of_the_shifts": "The blank only adds HfO₂ to HfO₂, which should shift nothing, yet its vacuum step lies 0.26 ± 0.05 V from that of the stack with no layer, for an unknown cause. So the zero of these shifts is unsure by about that much, and those from the blank were mostly more negative than the measured ones.", "threshold_shift_of_all_cells_V": {"mean": -0.385, "standard_error": 0.079, "cells": 128, "mean_from_the_stack_with_no_layer": -0.121}, "r2SCAN": {"vacuum_step_hafnia_less_silica_eV": -1.106, "slab_gap_eV": 4.151, "highest_filled_state_shares": {"Si": 0.0, "O": 0.96, "Hf": 0.04, "Mg": 0.0, "Sc": 0.0}, "lowest_empty_state_shares": {"Si": 0.0, "O": 0.41, "Hf": 0.58, "Mg": 0.0, "Sc": 0.0}, "threshold_shift_V": -1.036, "largest_force_left_eV_per_angstrom": 0.108, "dopants": {"Mg": {"effective_coordination_number": 4.24, "oxygen_bond_angstrom": 2.022, "share_of_its_oxygens_on_Si": 0.67, "share_of_its_oxygens_on_Hf": 0.48}, "Sc": {"effective_coordination_number": 4.84, "oxygen_bond_angstrom": 2.086, "share_of_its_oxygens_on_Si": 0.7, "share_of_its_oxygens_on_Hf": 0.6}}, "Si_O_Si_bridges": 36, "oxygens_on_one_Si": 23, "O_O_bonds": 0}, "structure_from_the_learned_potentials": {"cell_angstrom": [10.5, 10.5, 28.0], "elements": "Si Si O O O Si O Si Si O O Si O O Si O O O O O O Si O O Si Si Si Si O O O Si O O O O Si O Si O O O O O Si O O O Si O O Si O Si O O Si O O O Si O Si O O O O O Si O Si O Hf O Hf O O O O O O O O O Hf Hf Hf Hf O O O O O O O Hf Hf Hf O O O O O Hf Hf O O O O Hf O Hf O O O Hf O Hf Hf O Hf O O Hf O O O O Hf Hf Hf O Hf O O O O O Hf O Hf O O O O O O O O Mg Mg Sc Mg O O O Mg Mg Mg Sc O", "tags": "11010011101110000100101101000010011000100000001101111100010111110011101111111111112121212122211211222122222122221212212212121221212111212111122211111111111111111", "positions_angstrom": [[6.615, 6.502, 13.806], [5.69, 7.526, 9.408], [6.332, 1.3, 5.097], [6.331, 0.694, 14.895], [5.314, 8.679, 8.304], [4.929, 1.329, 5.951], [5.687, 10.489, 12.366], [8.29, 4.148, 10.451], [0.552, 1.998, 15.757], [9.841, 3.925, 6.824], [8.802, 5.409, 11.186], [9.835, 5.476, 16.219], [7.595, 7.625, 13.159], [1.359, 10.039, 5.344], [8.41, 9.022, 7.291], [3.289, 8.158, 5.524], [5.456, 6.79, 6.32], [5.122, 6.478, 13.037], [3.045, 9.826, 7.537], [9.927, 9.384, 6.862], [4.508, 6.494, 9.891], [8.284, 3.799, 7.286], [1.236, 1.791, 11.29], [0.93, 0.372, 15.853], [10.483, 0.13, 5.989], [8.977, 8.489, 13.014], [7.74, 1.018, 5.871], [6.879, 6.454, 7.015], [4.402, 2.863, 6.031], [0.426, 1.409, 6.859], [10.023, 0.507, 9.719], [3.821, 6.833, 6.303], [3.861, 0.31, 5.26], [6.41, 6.761, 15.4], [6.95, 3.34, 11.148], [8.003, 7.577, 6.686], [0.567, 2.962, 7.25], [3.082, 6.84, 7.781], [0.185, 1.957, 10.15], [7.867, 2.301, 6.858], [8.279, 9.181, 8.883], [9.19, 0.723, 5.118], [6.716, 6.516, 8.634], [3.444, 5.372, 5.677], [4.472, 10.071, 8.31], [1.948, 3.514, 6.676], [9.241, 2.725, 10.836], [4.492, 10.496, 9.88], [2.856, 9.693, 5.906], [9.501, 2.174, 15.359], [6.03, 8.443, 10.702], [3.385, 5.771, 8.957], [7.01, 4.942, 13.512], [7.846, 2.002, 11.59], [8.104, 3.951, 8.878], [0.556, 2.949, 8.868], [3.469, 4.04, 6.626], [10.211, 7.529, 13.405], [7.447, 10.14, 6.653], [0.84, 4.42, 12.202], [5.228, 10.425, 13.937], [3.655, 8.975, 11.804], [2.11, 5.098, 11.48], [3.341, 4.08, 11.85], [3.98, 4.497, 8.131], [5.157, 0.792, 7.484], [2.123, 5.346, 9.858], [7.659, 0.657, 10.721], [4.966, 9.622, 11.18], [7.414, 4.981, 6.59], [8.779, 10.051, 10.191], [9.064, 9.119, 11.492], [4.63, 7.426, 15.976], [9.142, 9.617, 14.2], [7.605, 10.427, 18.845], [3.974, 0.91, 14.227], [9.462, 7.518, 19.241], [9.589, 10.478, 19.091], [3.242, 6.418, 15.051], [0.508, 4.463, 16.734], [7.604, 1.568, 17.855], [9.366, 3.44, 19.155], [2.42, 9.576, 22.894], [5.962, 8.048, 19.356], [2.418, 2.891, 21.369], [7.477, 3.56, 18.067], [5.917, 8.14, 21.374], [0.808, 0.192, 18.239], [4.168, 6.737, 20.888], [5.64, 3.021, 19.149], [9.419, 9.572, 22.899], [7.668, 9.259, 21.082], [2.417, 1.515, 22.841], [0.788, 2.11, 17.442], [4.877, 8.874, 14.336], [4.17, 0.226, 22.466], [4.173, 8.901, 18.73], [0.792, 3.79, 18.626], [2.418, 6.766, 22.844], [0.668, 9.259, 21.079], [0.671, 6.738, 20.888], [5.455, 0.072, 18.925], [0.668, 4.009, 21.076], [5.918, 2.892, 21.369], [7.669, 0.225, 22.467], [2.416, 4.324, 22.895], [7.667, 6.739, 20.888], [6.34, 5.332, 18.595], [4.167, 1.488, 20.885], [7.669, 5.475, 22.468], [0.671, 1.487, 20.883], [9.418, 2.891, 21.368], [1.914, 5.499, 18.685], [5.92, 4.32, 22.898], [4.052, 4.101, 17.007], [4.168, 5.475, 22.47], [7.67, 1.487, 20.884], [3.25, 7.736, 13.269], [0.669, 5.475, 22.466], [9.419, 6.762, 22.842], [4.133, 1.594, 18.735], [4.169, 4.01, 21.081], [0.886, 8.93, 17.374], [9.418, 8.141, 21.373], [4.003, 9.173, 16.791], [4.172, 9.262, 21.077], [9.418, 1.511, 22.837], [2.723, 0.119, 18.901], [2.42, 8.142, 21.372], [5.131, 2.383, 15.558], [0.669, 0.226, 22.465], [9.442, 5.1, 14.713], [7.602, 7.024, 18.589], [2.61, 3.007, 19.263], [5.918, 9.569, 22.903], [3.908, 1.444, 16.776], [9.419, 4.322, 22.896], [2.098, 8.874, 14.463], [4.272, 5.003, 18.696], [8.585, 5.406, 17.322], [0.811, 7.226, 18.504], [5.92, 1.51, 22.836], [7.669, 4.01, 21.079], [5.916, 6.761, 22.844], [2.236, 6.542, 12.162], [2.398, 8.108, 19.329], [1.624, 2.816, 14.83], [6.847, 3.347, 16.115], [7.65, 8.8, 17.666], [2.788, 4.468, 15.472], [2.923, 10.407, 15.596], [5.161, 4.455, 12.648], [9.937, 5.654, 12.817], [7.991, 2.028, 13.161], [4.272, 6.846, 17.853], [4.399, 3.696, 14.294], [8.159, 3.625, 14.566], [1.88, 2.771, 12.798], [8.293, 0.773, 14.675], [0.335, 8.704, 15.25], [0.028, 6.932, 16.436]]}, "structure_after_r2SCAN": {"cell_angstrom": [10.5, 10.5, 28.0], "elements": "Si Si O O O Si O Si Si O O Si O O Si O O O O O O Si O O Si Si Si Si O O O Si O O O O Si O Si O O O O O Si O O O Si O O Si O Si O O Si O O O Si O Si O O O O O Si O Si O Hf O Hf O O O O O O O O O Hf Hf Hf Hf O O O O O O O Hf Hf Hf O O O O O Hf Hf O O O O Hf O Hf O O O Hf O Hf Hf O Hf O O Hf O O O O Hf Hf Hf O Hf O O O O O Hf O Hf O O O O O O O O Mg Mg Sc Mg O O O Mg Mg Mg Sc O", "tags": "11010011101110000100101101000010011000100000001101111100010111110011101111111111112121212122211211222122222122221212212212121221212111212111122211111111111111111", "positions_angstrom": [[6.611, 6.458, 13.663], [5.678, 7.514, 9.397], [6.332, 1.3, 5.097], [6.288, 0.621, 14.841], [5.314, 8.679, 8.304], [4.929, 1.329, 5.951], [5.71, 10.47, 12.294], [8.312, 4.128, 10.44], [0.57, 1.956, 15.614], [9.841, 3.925, 6.824], [8.825, 5.403, 11.142], [9.842, 5.408, 16.039], [7.588, 7.588, 13.033], [1.359, 10.039, 5.344], [8.41, 9.022, 7.291], [3.289, 8.158, 5.524], [5.456, 6.79, 6.32], [5.124, 6.436, 12.885], [3.045, 9.826, 7.537], [9.927, 9.384, 6.862], [4.503, 6.47, 9.883], [8.284, 3.799, 7.286], [1.262, 1.725, 11.234], [0.914, 0.322, 15.694], [10.483, 0.13, 5.989], [8.95, 8.481, 12.951], [7.74, 1.018, 5.871], [6.879, 6.454, 7.015], [4.402, 2.863, 6.031], [0.426, 1.409, 6.859], [10.014, 0.511, 9.667], [3.821, 6.833, 6.303], [3.861, 0.31, 5.26], [6.423, 6.7, 15.26], [6.947, 3.326, 11.096], [8.003, 7.577, 6.686], [0.567, 2.962, 7.25], [3.082, 6.84, 7.781], [0.191, 1.938, 10.126], [7.867, 2.301, 6.858], [8.279, 9.181, 8.883], [9.19, 0.723, 5.118], [6.716, 6.516, 8.634], [3.444, 5.372, 5.677], [4.472, 10.071, 8.31], [1.948, 3.514, 6.676], [9.242, 2.7, 10.835], [4.504, 10.526, 9.86], [2.856, 9.693, 5.906], [9.525, 2.16, 15.225], [6.038, 8.429, 10.679], [3.372, 5.768, 8.943], [6.995, 4.899, 13.373], [7.82, 1.97, 11.541], [8.104, 3.951, 8.878], [0.556, 2.949, 8.868], [3.469, 4.04, 6.626], [10.2, 7.533, 13.321], [7.447, 10.14, 6.653], [0.84, 4.33, 12.106], [5.221, 10.371, 13.848], [3.639, 8.95, 11.69], [2.071, 5.06, 11.381], [3.346, 4.09, 11.687], [3.98, 4.497, 8.131], [5.157, 0.792, 7.484], [2.067, 5.352, 9.769], [7.64, 0.656, 10.637], [4.972, 9.609, 11.128], [7.414, 4.981, 6.59], [8.781, 10.062, 10.159], [9.074, 9.145, 11.455], [4.63, 7.354, 15.791], [9.083, 9.586, 14.151], [7.631, 10.322, 18.619], [3.949, 0.849, 14.061], [9.494, 7.406, 19.015], [9.61, 10.354, 18.909], [3.243, 6.344, 14.87], [0.487, 4.38, 16.569], [7.679, 1.455, 17.612], [9.398, 3.362, 18.944], [2.462, 9.464, 22.664], [6.016, 7.97, 19.127], [2.46, 2.78, 21.138], [7.506, 3.454, 17.87], [5.96, 8.029, 21.144], [0.833, 0.116, 18.076], [4.21, 6.626, 20.658], [5.679, 2.905, 18.914], [9.462, 9.46, 22.668], [7.71, 9.148, 20.851], [2.46, 1.404, 22.61], [0.838, 2.039, 17.288], [4.868, 8.809, 14.189], [4.212, 0.115, 22.235], [4.21, 8.8, 18.527], [0.832, 3.717, 18.442], [2.461, 6.655, 22.613], [0.711, 9.148, 20.848], [0.714, 6.627, 20.657], [5.491, -0.022, 18.69], [0.71, 3.898, 20.845], [5.961, 2.781, 21.138], [7.712, 0.114, 22.236], [2.458, 4.213, 22.664], [7.709, 6.628, 20.657], [6.359, 5.229, 18.404], [4.21, 1.377, 20.654], [7.711, 5.364, 22.237], [0.713, 1.376, 20.652], [9.461, 2.78, 21.138], [1.966, 5.42, 18.441], [5.962, 4.209, 22.667], [4.112, 4.002, 16.769], [4.21, 5.364, 22.239], [7.712, 1.376, 20.653], [3.212, 7.69, 13.125], [0.712, 5.364, 22.236], [9.461, 6.651, 22.611], [4.157, 1.485, 18.526], [4.211, 3.898, 20.85], [0.926, 8.867, 17.193], [9.461, 8.03, 21.142], [3.989, 9.095, 16.608], [4.214, 9.15, 20.847], [9.461, 1.4, 22.606], [2.748, 0.026, 18.726], [2.462, 8.031, 21.141], [5.095, 2.363, 15.398], [0.712, 0.115, 22.234], [9.45, 5.053, 14.534], [7.637, 6.929, 18.339], [2.672, 2.943, 19.044], [5.96, 9.458, 22.672], [3.882, 1.365, 16.582], [9.462, 4.211, 22.665], [2.086, 8.826, 14.321], [4.307, 4.898, 18.482], [8.575, 5.325, 17.108], [0.847, 7.142, 18.287], [5.962, 1.398, 22.605], [7.712, 3.898, 20.848], [5.958, 6.65, 22.613], [2.119, 6.512, 12.064], [2.433, 8.008, 19.11], [1.667, 2.759, 14.706], [6.844, 3.266, 15.935], [7.712, 8.712, 17.427], [2.816, 4.418, 15.278], [2.904, 10.352, 15.439], [5.195, 4.417, 12.449], [10.009, 5.663, 12.714], [7.921, 1.968, 13.109], [4.316, 6.754, 17.658], [4.396, 3.616, 14.061], [8.158, 3.589, 14.408], [1.982, 2.713, 12.694], [8.25, 0.747, 14.684], [0.312, 8.669, 15.123], [0.042, 6.856, 16.258]]}, "run_times": ["melt and quench of 2 cells with the learned potential PET-MAD, 64 runs (161 atoms): 1,972 to 5,791 s each on 4 vCPUs (AMD EPYC, Intel Xeon).", "r²SCAN relaxation, 128 runs (161 atoms): 85 to 767 s each on 16 vCPUs (AMD EPYC, Intel Xeon).", "HSE06 single point, 4 runs (161 atoms): 411 to 1,130 s each on 16 vCPUs (AMD EPYC, Intel Xeon)."]}